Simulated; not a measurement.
{"formula": "Bi12SiO20", "space_group": "I23", "property": "relaxed structure and ground state", "method": {"name": "revPBE+D3", "program": "dft", "in_general": "The crystal is relaxed with density functional theory in a plane-wave PAW code, using revPBE+D3, with spin. That is revPBE, a GGA functional, with the D3(BJ) correction for dispersion forces. DFT starts from a learned potential's guess (PET-MAD or PET-OMat) where that lies near the starting structure, and from the starting structure too where the guess goes far. A few collinear magnetic orders are tried wherever a moment survives, and the relaxation keeps the starting symmetry unless such an order lowers it. All this is at 0 K, for perfectly ordered crystals, without zero-point energy, spin–orbit coupling or a Hubbard U.", "caveats": ["Spin–orbit coupling, which is left out, may narrow this gap. In our tests on 266 insulators with bismuth, pooled over methods from PBE and r²SCAN to hybrids and G₀W₀, it took 0.45 eV off the gap in the median, and up to 1.7."]}, "values": {"volume_Å3_per_atom": 15.63, "density_g_per_cm3": 9.2, "formation_energy_eV_per_atom": -1.373, "band_gap_eV": 2.48, "least_direct_gap_eV": 2.76, "magnetic_order": "none"}, "structure": {"cell": {"a": 10.103}, "sites": [["Bi", "24f", 0.0139, 0.1744, 0.3183], ["Si", "2a", 0, 0, 0], ["O", "8c", 0.1974, 0.1974, 0.1974], ["O", "8c", 0.405, 0.405, 0.405], ["O", "24f", 0.0138, 0.3669, 0.7573]], "relaxed_in": "revPBE+D3", "starting_structure": "a measured one from the Crystallography Open Database", "before_relaxation": {"space_group": "I23", "cell": {"a": 10.104}, "sites": [["Bi", "24f", 0.0159, 0.1757, 0.3173], ["Si", "2a", 0, 0, 0], ["O", "8c", 0.1965, 0.1965, 0.1965], ["O", "8c", 0.406, 0.406, 0.406], ["O", "24f", 0.0147, 0.3655, 0.7528]]}}, "measured": ["Measured at an unlisted temperature: a = 10.104 Å (Appl. Phys. A 74, S1016, 2002; COD 1533225). The relaxed volume is the same. In the measured cell, the relaxed fractional coordinates put every atom within 0.05 Å of its measured place."], "notes_on_the_results": {"notes": ["Relaxed Bi₁₂SiO₂₀: space group I23, 33 atoms in the primitive cell, 15.63 Å³ per atom, 9.20 g/cm³", "Neighbours: Bi has 7 O (3 at 2.11 to 2.24, 2 at 2.61 to 2.64 and 2 at 3.03 to 3.10 Å) [1 more O at 3.45 Å]. Si has 4 O at 1.66 Å [SiO₄ tetrahedron]. O1 has 3 Bi at 2.23 Å. O2 has 1 Si at 1.66 Å and 3 Bi at 2.64 Å. O3 has 5 Bi (2 at 2.11 to 2.24, 1 at 2.61 and 2 at 3.03 to 3.10 Å, the nearest two 117° apart). The shortest Bi–Bi distance is 3.54 Å and Bi–Si 3.67 Å.", "Formation energy: −1.373 eV per atom, from rhombohedral Bi (space group R-3m), Si (space group Fd-3m) and O₂ molecules.", "Magnetism: no moments survive from a start with parallel spins.", "Band gap (revPBE+D3): 2.48 eV, indirect, from Γ to H. The least direct gap is 2.76 eV, at a point near k = (0.6, 0, 0). Spin–orbit coupling, which is left out, may narrow this gap. In our tests on 266 insulators with bismuth, pooled over methods from PBE and r²SCAN to hybrids and G₀W₀, it took 0.45 eV off the gap in the median, and up to 1.7. Here k is in the reciprocal axes of the conventional cell."]}, "run_times": {"this_calculation": ["The learned potential PET-MAD, first guess at the structure, which DFT may not use (33 atoms): 16 s on 4 vCPUs (AMD EPYC).", "revPBE+D3 single point (33 atoms, 3×3×3 k-mesh, spin-polarised): 58 s on 4 vCPUs (Intel Xeon).", "revPBE+D3 relaxation (33 atoms, 3×3×3 k-mesh, 9 steps): 2.6 min on 4 vCPUs (Intel Xeon).", "revPBE+D3 relaxation (33 atoms, 5×5×5 k-mesh, 2 steps): 30 s on 16 vCPUs (Intel Xeon).", "revPBE+D3 single point with band energies, 2 runs (33 atoms, 3×3×3 k-mesh): 21 s (bands at 25 k-points) and 24 s (bands at 37 k-points) on 16 vCPUs (AMD EPYC).", "revPBE+D3 single point with band energies (33 atoms, 3×3×3 k-mesh, bands at 9 k-points): 45 s on 4 vCPUs (Intel Xeon).", "s-dftd3, D3 dispersion energies at several volumes (33 atoms): 1 s on 4 vCPUs (Intel Xeon).", "Together these used 38 vCPU-minutes."]}}